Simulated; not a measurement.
{"title": "an adsorbed Co atom taking F from the terrace, and leaving as CoF, on Co(0001) with 1 F on the cell's terrace", "sort": "a metal adatom's uptake of a ligand, and its desorption", "process": "chemical etching, by neutral molecules or atoms in a vacuum, with no ions, light or solvent", "equation": "*Co + *F → CoF(g)", "notation": "A star marks an atom or group that is bound to the metal, and (g) one molecule in the gas. The adatom is written with every ligand that touches it, whether or not that also touches the terrace.", "surface": "Co(0001), with one Co adatom as *Co, and 1 further F on the terrace in each cell (1.2 per nm²). A learned potential relaxed 240 arrangements, and DFT 3 of the lowest that have just those ligands on the adatom, a further F near it and a whole terrace. The lowest that kept those ligands and the terrace in DFT began the search for paths. But the energies count from a form that r²SCAN+rVV10 puts about 0.05 eV lower. It came from a later check, which compared the minima that DFT had already met with any new ones that a learned potential proposed and DFT relaxed, with the further F at any distance. Another may be lower still.", "series": [{"series": "A metal's adatom takes a ligand from the terrace and desorbs (the element that it takes: F; the atoms of that element that it already has: 0; its other ligands, which are O atoms: 0; the atoms of that element on the cell's terrace: 1)", "what_changes": "the metal and its face", "here": "Co on Co(0001)"}, {"series": "A metal's adatom takes a ligand from the terrace and desorbs (the metal and its face: Co on Co(0001); the atoms of that element that it already has: 0; its other ligands, which are O atoms: 0; the atoms of that element on the cell's terrace: 1)", "what_changes": "the element that it takes", "here": "F"}, {"series": "A metal's adatom takes a ligand from the terrace and desorbs (the metal and its face: Co on Co(0001); the element that it takes: F; its other ligands, which are O atoms: 0; the atoms of that element on the cell's terrace: 1)", "what_changes": "the atoms of that element that it already has", "here": 0}], "method": {"slab": "The slab was cut from the bulk crystal, with 4 atomic layers. The lowest 2 are held at the bulk's places. For this record DFT relaxed all but the 32 held atoms of the slab's 66 (Co₆₅F), in a periodic cell of 9.85 by 9.85 Å at 120° (0.84 nm²) that is 20 Å high.", "dft": "Plane-wave PAW DFT, with a cutoff of 570 eV (around which the plane waves fade out), a 3×3 mesh of k-points shifted from Γ by 0.5 and 0.5 of a step, Gaussian smearing of 0.2 eV and a dipole correction. Each gas is one molecule in a box, at the same cutoff. Structures were converged on r²SCAN+rVV10's own forces, to 0.03 eV/Å unless a doubt says otherwise, by our optimiser, in which a learned potential only chooses the next point. Each energy is then a single point with a search for lower electronic states, magnetic ones included. That search keeps the metal's magnetic order.", "search": "Paths were searched with the potential PET-MAD (PET-MAD-S 1.6, learned from r²SCAN without spin), with D3(BJ) added. From 2 choices of reacting atoms it relaxed 97 poses with the bonds half made, tried to climb from 7 of them to saddles, and drove the bonds from 10 other starts, and found 16 paths, repeats included. The choices were of these sorts: with F pulled along the terrace; with F pulled off the terrace. 6 of the lowest paths were then tried in DFT. The record gives the lowest, preferring those without side reactions. Each saddle has a negative curvature in DFT, and was followed down on both sides. A lower path, or another reaction altogether, may exist. Beside those counts, a second search from 26 new starts, with another learned potential, offered DFT two further paths. Lastly, a learned potential tried 216 hops, turns and uptakes, in search of a lower route, with any minima that the terrace's symmetry or an exchange of like atoms relates taken as one. That gave none.", "zero_point_terms": "They are harmonic, from the vibrations of 8 atoms at and around the reacting bonds, with all the others held.", "warnings": "The optimiser's points go through the program's interface for dynamics, which can warn of a trajectory's energy whenever the search jumps to an unrelated structure. A real change of electronic state at a given structure shows against its single point, and is then listed as a doubt."}, "known_errors": ["This sort of step hasn't been checked against measurements. In a related check of 14 measured bonds of H, O, Cl and I atoms to metals, r²SCAN+rVV10 overbound by a mean 12% (28% in the four with a halogen), where RPBE erred by 5%.", "In 25 such steps whose site and path were searched again, from other seeds and harder, the barrier moved by a mean 0.09 eV (16%). It fell by 0.1 to 0.2 eV in four, and rose by 0.1 to 0.5 eV in six. ", "Energies are electronic ones, extrapolated to no smearing, with no zero-point, thermal or entropy terms and no spin–orbit coupling. They hold for this slab and coverage, and the slab's size wasn't varied for this case.", "The adatom stands for one that a step edge, an ion or earlier etching has supplied, and the cost of making it isn't included. Real metals often etch through a thicker reacted layer, or as dimers and trimers, which weren't calculated."], "doubts": ["The leaving molecule has an open shell, for which semilocal DFT without spin–orbit coupling is less sure. That bears only on the energies to the gas.", "Some of these results are doubtful; see the notes after them."], "reacting_bonds": {"mechanism_searched": "The adatom binds one more F, which may also stay bound to the terrace. The path ends at the adsorbed CoF, if that has a minimum, and the desorption is then given only as an energy.", "bonds_to_form": ["Co65–F66"], "bonds_free_to_break_or_stay": ["Co57–F66", "Co62–F66", "Co61–F66"]}, "outcome": "One saddle was found on the path. The step's largest rise is from the surface before the step to the products apart. The barrier counts from before a move of 4.3 Å to the path's start, whose own saddle wasn't located. At the path's end the new ligand is on 1 terrace atom.", "values": [{"quantity": "barrier", "definition": "The energy of the saddle less that of the surface before the step. The path itself starts 0.27 eV above the latter, and no barrier between those two was calculated.", "eV": {"r²SCAN+rVV10": 0.33, "rev-vdW-DF2": 0.36, "RPBE": 0.33}, "agreement": "The slab's 2 methods with dispersion span 0.03 eV, or 9% of r²SCAN+rVV10's value.", "zero_point_term_to_add_eV": {"r²SCAN+rVV10": -0.02}}, {"quantity": "reverse barrier", "definition": "The energy of the saddle less that of the path's end.", "eV": {"r²SCAN+rVV10": 0.27, "rev-vdW-DF2": 0.33, "RPBE": 0.44}, "agreement": "The slab's 2 methods with dispersion span 0.06 eV, or 22% of r²SCAN+rVV10's value.", "zero_point_term_to_add_eV": {"r²SCAN+rVV10": -0.01}}, {"quantity": "largest rise", "definition": "Each method's own largest rise from one state to a later one, between the reactants and the products, among the states that it calculated. In r²SCAN+rVV10 it's from the surface before the step to the products apart.", "eV": {"r²SCAN+rVV10": 3.78, "rev-vdW-DF2": 3.58, "RPBE": 2.77}, "agreement": "The slab's 2 methods with dispersion span 0.20 eV, or 5% of r²SCAN+rVV10's value.", "zero_point_term_to_add_eV": {"r²SCAN+rVV10": -0.04}}, {"quantity": "reaction energy", "definition": "The energy of the products apart less that of the surface before the step. It's negative where the step releases energy. The surface after was relaxed from this path's end, and may not be in its lowest form.", "eV": {"r²SCAN+rVV10": 3.78, "rev-vdW-DF2": 3.58, "RPBE": 2.66}, "agreement": "The slab's 2 methods with dispersion agree on the sign, and span 0.20 eV, or 5% of r²SCAN+rVV10's value. RPBE, without dispersion, has the same sign as r²SCAN+rVV10.", "zero_point_term_to_add_eV": {"r²SCAN+rVV10": -0.04}}, {"quantity": "reaction energy before anything leaves", "definition": "The energy of the path's end less that of the surface before the step. The path's end may not be the adsorbed product's lowest form.", "eV": {"r²SCAN+rVV10": 0.06, "rev-vdW-DF2": 0.03, "RPBE": -0.11}, "agreement": "The slab's 2 methods with dispersion agree on the sign, and span 0.03 eV. RPBE, without dispersion, has the opposite sign to r²SCAN+rVV10.", "zero_point_term_to_add_eV": {"r²SCAN+rVV10": -0.01}}, {"quantity": "desorption energy of what leaves", "definition": "The energy of the products apart less that of the path's end. It includes the surface's relaxation afterwards, and no barrier to it was searched for. The path's end may not be the adsorbed product's lowest form.", "eV": {"r²SCAN+rVV10": 3.71, "rev-vdW-DF2": 3.55, "RPBE": 2.77}, "agreement": "The slab's 2 methods with dispersion agree on the sign, and span 0.16 eV, or 4% of r²SCAN+rVV10's value. RPBE, without dispersion, has the same sign as r²SCAN+rVV10.", "zero_point_term_to_add_eV": {"r²SCAN+rVV10": -0.03}}, {"quantity": "reaction energy to the lowest adsorbed product found", "definition": "The energy of the lowest adsorbed product of a separate search, to which no path was calculated, less that of the surface before the step. In it the adatom is on 3 terrace atoms, and has F at 1.73 Å (clear of the terrace).", "eV": {"r²SCAN+rVV10": -0.25, "rev-vdW-DF2": -0.3, "RPBE": -0.61}}, {"quantity": "desorption energy from the lowest adsorbed product found", "definition": "The energy of the products apart less that of this adsorbed product. No barrier to it was searched for.", "eV": {"r²SCAN+rVV10": 4.03, "rev-vdW-DF2": 3.88, "RPBE": 3.26}, "agreement": "The slab's 2 methods with dispersion agree on the sign, and span 0.15 eV, or 4% of r²SCAN+rVV10's value. RPBE, without dispersion, has the same sign as r²SCAN+rVV10."}], "rate_constants": {"about": "log₁₀ of rates in s⁻¹ over one saddle at one site, by harmonic transition-state theory. Each takes its method's energies, and r²SCAN+rVV10's quantum vibrations of the atoms that the zero-point terms cover, with those under 50 cm⁻¹ raised to that. The spread is that of the methods with dispersion. It isn't the whole error, since tunnelling, other paths, anharmonic motion and the other atoms' entropy are left out. None is given where a barrier is too low for the theory, or from a molecule that the method binds by under 3kT. They haven't been checked against measurements, and aren't rates of growth or etching.", "tables": [{"of": "From the surface before the step over the saddle. The products lie above this saddle, so the whole step can be far slower.", "rates": [{"celsius": 25, "log10_per_second": {"r²SCAN+rVV10": 7.7, "rev-vdW-DF2": 7.1, "RPBE": 7.7}, "spread_in_decades": 0.6}, {"celsius": 250, "log10_per_second": {"r²SCAN+rVV10": 10.0, "rev-vdW-DF2": 9.7, "RPBE": 10.1}, "spread_in_decades": 0.3}, {"celsius": 600, "log10_per_second": {"r²SCAN+rVV10": 11.3, "rev-vdW-DF2": 11.1, "RPBE": 11.3}, "spread_in_decades": 0.2}]}, {"of": "Backwards from the path's end over the saddle.", "rates": [{"celsius": 25, "log10_per_second": {"r²SCAN+rVV10": 7.9, "rev-vdW-DF2": 6.8, "RPBE": 5.0}, "spread_in_decades": 1.1}, {"celsius": 250, "log10_per_second": {"r²SCAN+rVV10": 9.8, "rev-vdW-DF2": 9.2, "RPBE": 8.2}, "spread_in_decades": 0.6}, {"celsius": 600, "log10_per_second": {"r²SCAN+rVV10": 10.8, "rev-vdW-DF2": 10.5, "RPBE": 9.8}, "spread_in_decades": 0.3}]}]}, "notes": ["Where two minima follow each other on the path, the saddle between them wasn't located. They can differ in conformation or in bonding."], "states": {"about": "All of these are r²SCAN+rVV10's, unless a key names another method. An atom's number is its place in the cell, and a bonded neighbour is any atom within about 1.3 times the sum of the covalent radii, which at a saddle can be a mere contact. Energies count from the surface before the step, with any arriving gas far away. An imaginary wavenumber is from DFT's curvature along a direction that the optimiser's model gave, so its size is a lower limit. Atoms' moments are Hirshfeld's. Where a molecule has no bound empty level, its LUMO is a state of its box. A d band's centre is taken from 10 eV below the Fermi level to 5 eV above. The dipole is the whole cell's, and is positive where its positive end is on top.", "in_order": [{"state": "the surface before the step", "is": "a minimum", "energy_eV": 0.0, "lengths_Å": {"Co65–F66": 4.25, "Co57–F66": 2.03, "Co62–F66": 4.05, "Co61–F66": 3.26}, "bonded_neighbours_Å": {"Co57": "F66 2.03, 9 Co at 2.42 to 2.58", "Co61": "9 Co at 2.36 to 2.50", "Co62": "9 Co at 2.38 to 2.47", "Co65": "Co59 2.25, Co64 2.25, Co63 2.28", "F66": "Co57 2.03, Co56 2.03, Co60 2.05"}, "bader_charges_e": {"Co57": 0.2, "Co61": 0.0, "Co62": -0.02, "Co65": 0.12, "F66": -0.72}, "moments_muB": {"cell": 117.77, "Co57": 1.89, "Co61": 1.83, "Co62": 1.82, "Co65": 2.32, "F66": 0.11}, "work_function_eV": 4.61, "d_band_centres_from_the_fermi_level_eV": {"Co57": -1.84, "Co61": -1.82, "Co62": -1.81, "Co65": -2.11}, "cell's_moment_by_method_muB": {"r²SCAN+rVV10": 117.8, "rev-vdW-DF2": 108.9, "RPBE": 110.0}, "dipole_e_Å": 0.26}, {"state": "the path's start", "is": "a minimum", "energy_eV": 0.27, "lengths_Å": {"Co65–F66": 3.78, "Co57–F66": 3.34, "Co62–F66": 2.05, "Co61–F66": 2.06}, "other_bonds_since_the_reactants": "Co50–F66, Co53–Co65, Co57–Co65 and Co58–Co65 formed, and Co56–F66, Co59–Co65, Co60–F66, Co63–Co65 and Co64–Co65 parted"}, {"state": "intermediate 1", "is": "a minimum", "energy_eV": 0.0, "lengths_Å": {"Co65–F66": 3.83, "Co57–F66": 4.1, "Co62–F66": 3.27, "Co61–F66": 2.04}, "other_bonds_since_the_reactants": "Co49–F66, Co50–F66, Co57–Co65, Co58–Co65 and Co62–Co65 formed, and Co56–F66, Co59–Co65, Co60–F66, Co63–Co65 and Co64–Co65 parted"}, {"state": "the saddle", "is": "a saddle", "energy_eV": 0.33, "lengths_Å": {"Co65–F66": 2.28, "Co57–F66": 4.01, "Co62–F66": 3.29, "Co61–F66": 2.15}, "angles_deg": {"Co57–F66–Co65": 30, "Co62–F66–Co65": 43, "Co61–F66–Co65": 62}, "imaginary_wavenumber_per_cm": 62, "bonded_neighbours_Å": {"Co57": "10 Co at 2.35 to 2.51", "Co61": "F66 2.15, 10 Co at 2.30 to 2.61", "Co62": "10 Co at 2.24 to 2.61", "Co65": "Co62 2.24, Co61 2.30, Co57 2.35", "F66": "Co50 2.11, Co61 2.15, Co49 2.18"}, "bader_charges_e": {"Co57": -0.07, "Co61": 0.11, "Co62": -0.11, "Co65": 0.29, "F66": -0.75}, "moments_muB": {"cell": 117.67, "Co57": 1.78, "Co61": 1.88, "Co62": 1.76, "Co65": 2.27, "F66": 0.11}, "work_function_eV": 4.61, "dipole_e_Å": 0.25, "other_bonds_since_the_reactants": "Co49–F66 and Co50–F66 formed, and Co56–F66, Co59–Co65, Co60–F66, Co63–Co65 and Co64–Co65 parted"}, {"state": "the path's end", "is": "a minimum", "energy_eV": 0.06, "lengths_Å": {"Co65–F66": 1.85, "Co57–F66": 3.27, "Co62–F66": 3.25, "Co61–F66": 2.14}, "bonded_neighbours_Å": {"Co57": "10 Co at 2.23 to 2.66", "Co61": "F66 2.14, 10 Co at 2.49 to 2.59", "Co62": "10 Co at 2.23 to 2.66", "Co65": "F66 1.85, Co62 2.23, Co57 2.23, Co61 2.59, Co58 2.59", "F66": "Co65 1.85, Co61 2.14"}, "bader_charges_e": {"Co57": -0.08, "Co61": 0.24, "Co62": -0.08, "Co65": 0.46, "F66": -0.71}, "moments_muB": {"cell": 117.49, "Co57": 1.78, "Co61": 1.92, "Co62": 1.78, "Co65": 2.24, "F66": 0.1}, "work_function_eV": 5.04, "dipole_e_Å": 0.05, "other_bonds_since_the_reactants": "Co57–Co65, Co58–Co65, Co61–Co65 and Co62–Co65 formed, and Co56–F66, Co59–Co65, Co60–F66, Co63–Co65 and Co64–Co65 parted"}, {"state": "the surface after the step", "is": "a minimum", "bonded_neighbours_Å": {"Co57": "9 Co at 2.39 to 2.46", "Co61": "9 Co at 2.39 to 2.46", "Co62": "9 Co at 2.39 to 2.46"}, "bader_charges_e": {"Co57": -0.02, "Co61": -0.02, "Co62": -0.02}, "moments_muB": {"cell": 114.56, "Co57": 1.8, "Co61": 1.8, "Co62": 1.8}, "work_function_eV": 5.11, "cell's_moment_by_method_muB": {"r²SCAN+rVV10": 114.6, "rev-vdW-DF2": 106.6, "RPBE": 107.5}, "dipole_e_Å": 0.02}, {"state": "the leaving gas", "is": "a molecule of CoF", "lengths_Å": {"Co65–F66": 1.73}, "bonded_neighbours_Å": {"Co65": "F66 1.73", "F66": "Co65 1.73"}, "bader_charges_e": {"Co65": 0.67, "F66": -0.67}, "moments_muB": {"molecule": 2.0, "Co65": 1.89, "F66": 0.11}, "homo_lumo_gap_eV": {"r²SCAN+rVV10": 1.5}}]}, "structures": {"about": "Positions in Å of the reacting groups and the atoms that hold them, with the vacuum along +z. The minima and saddles are r²SCAN+rVV10's. The slab is periodic in its plane, so two bonded atoms may be printed a cell apart.", "the path's start": "Co49 11.12 0.69 11.96; Co50 9.86 2.86 12.08; Co53 3.66 0.70 12.01; Co57 6.16 0.65 11.98; Co58 4.94 2.89 11.98; Co61 8.63 0.71 12.09; Co62 7.34 2.83 12.17; Co65 4.97 1.46 13.72; F66 8.68 2.14 13.56", "the saddle": "Co49 11.11 0.69 12.08; Co50 9.83 2.88 12.10; Co53 3.70 0.71 11.98; Co57 6.15 0.70 12.05; Co58 4.94 2.83 12.02; Co61 8.61 0.63 11.99; Co62 7.34 2.91 11.96; Co65 7.50 1.59 13.76; F66 9.76 1.42 13.63", "the path's end": "Co49 11.08 0.72 11.98; Co50 9.86 2.86 11.98; Co53 3.69 0.72 12.00; Co57 6.10 0.63 11.91; Co58 4.96 2.82 12.13; Co61 8.60 0.72 12.24; Co62 7.43 2.93 11.91; Co65 6.75 1.79 13.70; F66 8.27 0.94 14.34"}, "notes_on_the_results": {"doubts": ["The program warned of the electronic state or energy of the lowest adsorbed product (density in vacuum)."]}, "run_times": ["search for an adatom's site with the learned potential PET-MAD and D3(BJ), 2 runs (66 atoms): 248 to 313 s each on 16 vCPUs (AMD EPYC, Intel Xeon).", "r²SCAN+rVV10 relaxation, with the learned potential PET-MAD choosing the steps, 8 runs (66 atoms): 631 to 1,053 s each on 16 vCPUs (AMD EPYC, AMD EPYC 9755, Intel Xeon 6975P-C).", "r²SCAN+rVV10 single point, with a search for lower electronic states, 13 runs (64 to 66 atoms): 341 to 1,012 s each on 16 vCPUs (AMD EPYC, AMD EPYC 9755, Intel Xeon, Intel Xeon 6975P-C).", "r²SCAN+rVV10 relaxations of a molecule in the DFT code, from several shapes and spins (2 atoms): 1,410 s on 8 vCPUs (AMD EPYC).", "search for the step's paths with the learned potential PET-MAD and D3(BJ) (66 atoms): 968 s on 16 vCPUs (AMD EPYC).", "starts for a second search with the learned potential PET-MAD and D3(BJ) (66 atoms): 417 s on 8 vCPUs (AMD EPYC).", "searches for saddles and their ends with a learned potential, and not DFT, 6 runs (66 atoms): 14 to 44 s each on one shared H100.", "single points on a second search's paths with the learned potential PET-MAD and D3(BJ) (66 atoms): 65 s on 4 vCPUs (AMD EPYC).", "r²SCAN+rVV10 search for saddles and their ends in the DFT code, with the learned potential PET-MAD choosing the steps (66 atoms): 47,818 s on 16 vCPUs (Intel Xeon).", "r²SCAN+rVV10 relaxation, with the learned potential PET-OMat choosing the steps (64 atoms): 502 s on 16 vCPUs (AMD EPYC).", "r²SCAN+rVV10 relaxation of a molecule in the DFT code, with the learned potential PET-MAD choosing the steps, 2 runs (2 atoms): 238 to 546 s each on 8 vCPUs (Intel Xeon).", "r²SCAN+rVV10 single point of a molecule in the DFT code, with a search for lower electronic states, 2 runs (2 atoms): 92 to 231 s each on 8 vCPUs (AMD EPYC 9755).", "rev-vdW-DF2 single point of a molecule in the DFT code, with a search for lower electronic states (2 atoms): 154 s on 8 vCPUs (AMD EPYC 9755).", "RPBE single point of a molecule in the DFT code, with a search for lower electronic states (2 atoms): 70 s on 8 vCPUs (Intel Xeon).", "rev-vdW-DF2 single point, with a search for lower electronic states, 2 runs (66 atoms): 265 to 296 s each on 16 vCPUs (AMD EPYC 9755, Intel Xeon).", "RPBE single point, with a search for lower electronic states, 2 runs (66 atoms): 253 to 273 s each on 16 vCPUs (AMD EPYC 9755, Intel Xeon).", "rev-vdW-DF2 single points on 3 structures in the DFT code, with a search for lower electronic states (66 atoms): 1,329 s on 16 vCPUs (AMD EPYC 9755).", "RPBE single points on 3 structures in the DFT code, with a search for lower electronic states (66 atoms): 893 s on 16 vCPUs (AMD EPYC 9755).", "r²SCAN+rVV10 force constants by finite differences in the DFT code, 4 runs (64 to 66 atoms): 1,596 to 4,540 s each on 16 vCPUs (AMD EPYC, AMD EPYC 9755, Intel Xeon).", "r²SCAN+rVV10 force constants by finite differences in the DFT code (2 atoms): 411 s on 8 vCPUs (Intel Xeon).", "relaxations with a learned potential, and not DFT (66 atoms): 1 s on one shared H100."]}